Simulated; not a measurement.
{"formula": "MnPd3Ga2", "space_group": "P4/mmm", "property": "altermagnetism and spin splitting", "method": {"name": "r²SCAN", "program": "dft", "known_error": "Its classing of a given order agreed with a second analysis for all 137 antiferromagnets in our tests, so it is as sure as the calculated order and structure."}, "notes": ["In the calculated order, spins are opposed in all of the Mn–Mn pairs at 3.00 Å and in none at 4.24 Å. The real crystal's pattern can be another.", "The remaining notes are on the crystal's structure and ground state.", "r²SCAN can give a metal moments that are too large, or that the real one lacks, and can choose the wrong order."], "values": {"is_altermagnet": false, "largest_spin_moment_within_a_sphere_μB": 4.22}, "structure": {"cell": {"a": 2.998, "c": 9.782}, "sites": [["Mn", "1a", 0, 0, 0], ["Pd", "1d", 0.5, 0.5, 0.5], ["Pd", "2h", 0.5, 0.5, 0.1792], ["Ga", "2g", 0, 0, 0.3357]], "relaxed_in": "r²SCAN", "starting_structure": "a calculated one from the Alexandria database"}, "ground_state": {"method": "r²SCAN", "program": "dft", "energy_above_hull_meV_per_atom": 58, "magnetic_order": "antiferromagnetic"}, "notes_on_the_results": {"notes": ["It isn't an altermagnet, since a translation takes one spin's atoms to the other's, which makes the two spins' bands the same at every k-point. None of the orders that were searched is one."]}}